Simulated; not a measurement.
{"material": "amorphous Ta₅₈Si₁₉Ti₁₆Hf₇ oxide", "nominal_atomic_percent": {"Hf": 2.13, "O": 69.6, "Si": 5.78, "Ta": 17.63, "Ti": 4.86}, "how_its_cells_were_made": "The learned potential PET-MAD-S 1.6 cooled 6 melts of about 102 atoms (starting temperature 3900 to 4500 K) at 86 to 99 K/ps, with its pressure corrected to DFT's, to 45% of their starting temperature, and then to 300 K in a few ps. VASP, in r²SCAN+rVV10 without spin, then relaxed each glass's atoms and volume at 0 K. Springs kept the hot anions from pairing. So fast a quench leaves more disorder than a real glass has, and the composition may really crystallise or unmix.", "cell": "Number 3 of 6. One cell's values scatter about the glass's.", "atoms_in_the_cell": {"Hf": 2, "O": 71, "Si": 6, "Ta": 18, "Ti": 5}, "structure": {"method": "A learned potential's quench, last relaxed in r²SCAN+rVV10 by our DFT code.", "cubic_cell_side_angstrom": 11.288, "positions_angstrom": {"Hf": [[5.26, 0.92, 9.49], [9.87, 11.03, 9.55]], "O": [[2.05, 10.74, 7.21], [1.47, 9.94, 4.82], [10.25, 5.23, 1.31], [10.44, 9.22, 8.66], [5.8, 4.53, 1.4], [4.79, 2.34, 11.03], [7.69, 9.73, 1.06], [3.21, 0.4, 1.09], [1.47, 1.6, 10.89], [0.57, 2.02, 4.85], [8.01, 9.94, 9.83], [5.26, 10.14, 9.1], [9.51, 9.43, 3.2], [6.43, 8.29, 2.87], [5.78, 4.9, 10.1], [8.96, 0.69, 2.54], [6.58, 3.91, 3.79], [5.34, 6.17, 7.97], [3.36, 4.29, 5.86], [8.46, 7.07, 3.82], [2.59, 6.54, 4.79], [5.48, 8.56, 7.01], [3.69, 6.44, 10.06], [7.4, 3.06, 7.15], [2.9, 8.77, 9.15], [4.53, 2.58, 2.61], [3.39, 7.96, 2.63], [1.6, 9.64, 1.49], [8.52, 4.62, 5.36], [0.24, 0.7, 8.69], [8.8, 1.88, 4.89], [6.08, 7.62, 10.02], [6.57, 0.68, 7.85], [0.42, 4.43, 6.53], [8.98, 0.84, 11.07], [6.86, 2.35, 9.59], [7.57, 6.92, 6.59], [1.57, 6.55, 8.51], [2.99, 8.44, 6.31], [1.29, 6.12, 2.01], [4.61, 10.94, 6.6], [5.17, 6.35, 5.46], [1.9, 2.02, 6.88], [10.53, 5.29, 9.82], [10.72, 5.87, 4.34], [8.78, 7.14, 9.65], [6.85, 2.03, 1.25], [5.42, 11.17, 2.74], [10.09, 6.35, 7.32], [10.31, 7.97, 1.27], [8.04, 9.36, 7.36], [10.36, 3.22, 2.97], [8.01, 6.86, 0.93], [10.73, 11.22, 5.02], [10.01, 8.3, 5.8], [3.1, 0.78, 4.72], [8.26, 4.26, 11.08], [4.13, 9.62, 4.25], [0.72, 8.16, 3.51], [9.07, 1.23, 8.37], [5.0, 9.15, 0.68], [5.88, 1.79, 5.11], [1.4, 7.53, 10.92], [5.99, 0.08, 11.24], [1.21, 3.67, 8.94], [0.38, 0.78, 2.39], [3.4, 1.06, 8.96], [11.2, 10.71, 11.05], [1.5, 4.07, 3.83], [6.66, 10.51, 5.22], [4.23, 5.06, 3.45]], "Si": [[3.85, 5.52, 4.94], [5.93, 7.01, 6.73], [5.23, 6.3, 9.57], [5.29, 4.03, 2.84], [7.65, 1.88, 8.22], [2.4, 7.34, 9.69]], "Ta": [[1.21, 0.13, 0.87], [6.54, 3.59, 11.22], [0.83, 7.88, 1.41], [1.63, 1.81, 9.0], [0.11, 4.93, 2.92], [1.51, 0.5, 5.64], [9.21, 7.99, 8.11], [8.24, 8.19, 2.18], [5.02, 0.16, 4.72], [2.61, 8.37, 4.32], [10.78, 9.36, 4.5], [3.52, 9.63, 7.56], [6.38, 9.4, 10.59], [9.14, 6.35, 5.37], [4.83, 1.22, 1.35], [7.43, 3.01, 5.25], [0.27, 5.23, 8.31], [10.28, 1.5, 3.62]], "Ti": [[1.65, 3.53, 5.62], [6.54, 10.19, 6.98], [9.27, 5.77, 11.21], [7.93, 0.44, 1.07], [4.9, 9.07, 2.46]]}}, "density": {"method": "The volume that VASP's r²SCAN+rVV10 gave after the learned potential's quench.", "known_error": "It was 4% from the measured density (root mean square) in 45 oxide glasses and dense films.", "g_per_cm3": 5.96}, "thermal_conductivity": {"method": "Calculated by the harmonic theory of Allen and Feldman, in r²SCAN+rVV10 without spin, by our plane-wave PAW DFT code. That relaxed the cell's atoms again at its volume, to 0.003 eV/Å, and found its force constants by perturbation theory, at 500 eV and Γ. They were interpolated to 4×4×4 wavevectors, with the long-ranged forces of the Born charges. A mode's diffusivity sums its couplings to the others by the heat flux, and we gave that sum's delta function a Gaussian's standard deviation of 1.2 meV, which is four spacings of the lower half of the modes. The modes have Bose–Einstein statistics, and the structure is frozen at every temperature. Anharmonicity, the long free paths of sound waves, any electrons' heat and a film's interfaces are left out.", "known_error": "It usually reads low, and it failed its check on films. For about 55 bulk oxide glasses at room temperature, it gave a median 0.8 of the measured value, and 0.65 to 1.1 for eight in ten. About a quarter of those were measured as diffusivities, which we multiplied by our own heat capacities. For 19 oxide and nitride films the median was 0.8 too, but that range was 0.5 to 1.6, and it predicted the changes between one laboratory's films no better than assuming none. In–Zn and In–Ga–Zn oxides read 0.45 to 0.75, and no oxide of Hf or Zr could be checked. Other temperatures are nearly unchecked, and the cold values can be much lower still, as Si₃N₄'s was at 100 K.", "at_300_k_w_per_m_k": 0.701, "along_x_y_and_z_at_300_k_w_per_m_k": [0.672, 0.737, 0.692], "by_temperature_w_per_m_k": {"100 K": 0.367, "150 K": 0.493, "200 K": 0.583, "250 K": 0.65, "300 K": 0.701, "400 K": 0.769, "500 K": 0.81, "600 K": 0.836}}, "dielectric_response": {"method": "Perturbation theory in r²SCAN+rVV10 by our DFT code, on a shifted 2×2×2 mesh, with the ions' part from the harmonic modes at Γ. One soft mode can dominate that part in a cell.", "known_error": "These weren't themselves checked against measurements. In 356 oxide cells both constants were a median 2% above those of a method in VASP, whose static constant erred by about 25% against measured oxides. That one was 1.6 to 1.8 times too high for five of nine films with much La or Zr, and only 0.4 to 0.6 of the four highest measured constants, those of Nb₂O₅, SrTa₂O₆, LaLuO₃ and a bismuth borate.", "electronic_dielectric_constant": 3.85, "static_dielectric_constant": 14.5, "mean_born_charges_e": {"Hf": 5.01, "O": -2.34, "Si": 3.89, "Ta": 6.05, "Ti": 4.78}}, "run_times": ["r²SCAN+rVV10 relaxation, perturbation theory with a field and Allen–Feldman sums in our DFT code (102 atoms): 684 s on 16 vCPUs (AMD EPYC)."]}